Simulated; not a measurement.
{"formula": "Mg3(BO3)F3", "space_group": "P6_3/m", "property": "phonon spectrum", "method": {"name": "harmonic phonons by finite displacements in r²SCAN", "program": "The DFT code for the forces and phonopy 4.13 for the interpolation, with our own scripts for the force constants and sums", "known_error": "In our tests of r²SCAN on insulators without moments, the highest optical frequency at Γ, without any longitudinal shift, was typically 1.3% from the measured one (91 crystals) and the entropy at 298 K 1.2% (62), with nine in ten within about 6 and 4%, but one soft polar mode was 30% too low."}, "notes": ["The force constants are from frozen waves at 6 distinct wavevectors, on a superlattice that is at least 12 Å across.", "The LO–TO splitting is from Born charges and ε∞ found by perturbation theory with r²SCAN.", "The sums over the modes are given whether or not the crystal survives to each temperature, and leave out anharmonicity and thermal expansion.", "An instability between the calculated wavevectors could be missed, as could a weak one to a uniform strain.", "The Debye temperature is that of a Debye spectrum with the same mean frequency, and can lie far from the usual one, which rests on the sound waves.", "The dispersion's lines are in the reciprocal axes of the conventional cell, and run from Γ up to the wave that doubles the primitive cell. A point with * is interpolated, which is least sure for the lowest branches, and can make a real mode imaginary. At ζ = 0 the longitudinal modes have their shift for that direction.", "The remaining notes are on the crystal's structure and ground state.", "The gap in r²SCAN is typically 20 to 30% too narrow, by our tests."], "structure": {"cell": {"a": 8.806, "c": 3.088}, "sites": [["Mg", "6h", 0.367, 0.0299, 0.25], ["B", "2c", "1/3", "2/3", 0.25], ["O", "6h", 0.1545, 0.6042, 0.25], ["F", "6h", 0.3, 0.2101, 0.25]], "relaxed_in": "r²SCAN", "starting_structure": "a calculated one from the Materials Project"}, "values": {"has_imaginary_modes": false, "highest_frequency_cm-1": 1378, "optical_frequencies_at_gamma_cm-1": [134, 137, 137, 173, 173, 175, 175, 188, 218, 219, 231, 231, 235, 259, 262, 262, 264, 288, 288, 292, 292, 350, 360, 360, 361, 361, 387, 388, 397, 397, 400, 400, 401, 401, 402, 402, 410, 456, 459, 472, 472, 510, 510, 510, 512, 645, 645, 667, 667, 731, 732, 952, 958, 1249, 1249, 1354, 1354], "frequencies_at_zone_boundary_cm-1": {"M": [70, 77, 94, 124, 126, 152, 182, 183, 190, 200, 203, 204, 205, 224, 233, 240, 266, 266, 266, 279, 284, 284, 291, 292, 292, 293, 355, 368, 368, 380, 391, 392, 396, 399, 404, 407, 408, 414, 416, 431, 452, 453, 489, 490, 515, 517, 562, 563, 646, 652, 657, 675, 732, 732, 954, 955, 1249, 1325, 1360, 1365], "A": [175, 175, 207, 207, 207, 207, 230, 230, 230, 230, 241, 241, 241, 241, 257, 257, 282, 282, 313, 313, 313, 313, 348, 348, 374, 374, 384, 384, 384, 384, 385, 385, 402, 402, 402, 402, 443, 443, 455, 455, 455, 455, 482, 482, 482, 482, 501, 501, 630, 630, 630, 630, 804, 804, 938, 938, 1242, 1242, 1242, 1242], "L": [181, 181, 197, 197, 206, 206, 228, 228, 237, 237, 250, 250, 252, 252, 267, 267, 269, 269, 291, 291, 314, 314, 343, 343, 367, 367, 382, 382, 384, 384, 389, 389, 398, 398, 407, 407, 433, 433, 457, 457, 461, 461, 485, 485, 488, 488, 508, 508, 629, 629, 630, 630, 804, 804, 938, 938, 1242, 1242, 1242, 1242]}, "dispersion_cm-1": {"(ζ, 0, 0)": {"ζ = 0": [0, 0, 0, 134, 137, 137, 173, 173, 175, 175, 188, 218, 219, 231, 235, 244, 259, 262, 262, 264, 288, 288, 292, 292, 350, 360, 361, 361, 364, 387, 388, 397, 400, 400, 401, 401, 402, 402, 410, 435, 456, 459, 472, 510, 510, 510, 512, 588, 645, 645, 667, 669, 731, 732, 952, 958, 1249, 1342, 1354, 1354], "ζ = 1/4*": [43, 53, 95, 121, 123, 130, 180, 181, 186, 186, 191, 214, 220, 226, 229, 246, 256, 262, 266, 271, 285, 286, 292, 293, 323, 326, 355, 366, 377, 383, 388, 389, 396, 397, 397, 403, 404, 409, 424, 438, 450, 459, 480, 495, 510, 512, 540, 580, 644, 649, 663, 672, 731, 732, 953, 957, 1249, 1330, 1357, 1363], "ζ = 1/2": [70, 77, 94, 124, 126, 152, 182, 183, 190, 200, 203, 204, 205, 224, 233, 240, 266, 266, 266, 279, 284, 284, 291, 292, 292, 293, 355, 368, 368, 380, 391, 392, 396, 399, 404, 407, 408, 414, 416, 431, 452, 453, 489, 490, 515, 517, 562, 563, 646, 652, 657, 675, 732, 732, 954, 955, 1249, 1325, 1360, 1365]}, "(ζ, ζ, 0)": {"ζ = 0": [0, 0, 0, 134, 137, 137, 173, 173, 175, 175, 188, 218, 219, 231, 235, 244, 259, 262, 262, 264, 288, 288, 292, 292, 350, 360, 361, 361, 364, 387, 388, 397, 400, 400, 401, 401, 402, 402, 410, 435, 456, 459, 472, 510, 510, 510, 512, 588, 645, 645, 667, 669, 731, 732, 952, 958, 1249, 1342, 1354, 1354], "ζ = 1/3*": [90, 90, 111, 111, 112, 155, 170, 192, 195, 199, 199, 200, 200, 237, 237, 246, 265, 265, 266, 266, 284, 286, 286, 295, 305, 305, 306, 362, 387, 387, 393, 393, 394, 405, 406, 406, 407, 411, 411, 442, 442, 453, 494, 494, 509, 520, 561, 561, 639, 659, 659, 675, 732, 732, 954, 954, 1258, 1331, 1331, 1378], "ζ = 1/2": [70, 77, 94, 124, 126, 152, 182, 183, 190, 200, 203, 204, 205, 224, 233, 240, 266, 266, 266, 279, 284, 284, 291, 292, 292, 293, 355, 368, 368, 380, 391, 392, 396, 399, 404, 407, 408, 414, 416, 431, 452, 453, 489, 490, 515, 517, 562, 563, 646, 652, 657, 675, 732, 732, 954, 955, 1249, 1325, 1360, 1365]}, "(0, 0, ζ)": {"ζ = 0": [0, 0, 0, 134, 137, 137, 173, 173, 175, 175, 188, 218, 219, 231, 231, 235, 259, 262, 262, 273, 288, 288, 292, 292, 350, 360, 360, 361, 361, 388, 397, 397, 400, 400, 401, 401, 402, 402, 410, 456, 459, 472, 472, 510, 510, 510, 512, 540, 645, 645, 667, 667, 731, 785, 952, 958, 1249, 1249, 1354, 1354], "ζ = 1/4": [114, 114, 169, 173, 173, 191, 191, 197, 208, 208, 219, 237, 237, 251, 251, 261, 261, 312, 324, 327, 327, 331, 331, 331, 354, 358, 358, 358, 358, 365, 365, 367, 378, 378, 408, 422, 423, 429, 429, 440, 440, 464, 483, 483, 489, 502, 502, 542, 638, 638, 647, 647, 773, 794, 942, 951, 1236, 1236, 1301, 1301], "ζ = 1/2": [175, 175, 207, 207, 207, 207, 230, 230, 230, 230, 241, 241, 241, 241, 257, 257, 282, 282, 313, 313, 313, 313, 348, 348, 374, 374, 384, 384, 384, 384, 385, 385, 402, 402, 402, 402, 443, 443, 455, 455, 455, 455, 482, 482, 482, 482, 501, 501, 630, 630, 630, 630, 804, 804, 938, 938, 1242, 1242, 1242, 1242]}}, "density_of_states": {"bin_width_cm-1": 100, "percent_of_modes": [1, 10, 22, 24, 18, 5, 7, 3, 1, 3, 0, 0, 5, 2]}, "mean_frequency_cm-1": 449, "mean_frequency_by_element_cm-1": {"Mg": 346, "B": 912, "O": 522, "F": 323}, "debye_temperature_of_the_mean_frequency_K": 861, "widest_gap_cm-1": 274, "branch_groups": [{"branches": 48, "range_cm-1": [0, 588], "kinetic_energy_percent": {"F": 37, "Mg": 37, "O": 23}}, {"branches": 4, "range_cm-1": [629, 675], "kinetic_energy_percent": {"O": 87}}, {"branches": 2, "range_cm-1": [731, 804], "kinetic_energy_percent": {"B": 74, "O": 24}}, {"branches": 2, "range_cm-1": [937, 958], "kinetic_energy_percent": {"O": 99}}, {"branches": 4, "range_cm-1": [1232, 1378], "kinetic_energy_percent": {"B": 73, "O": 26}}], "zero_point_energy_meV_per_atom": 83.4, "vibrational_free_energy_meV_per_atom": {"50 K": 83, "100 K": 83, "200 K": 77, "298 K": 65, "600 K": -4, "1000 K": -150}, "vibrational_entropy_J_per_K_mol_atoms": {"50 K": 0.3, "100 K": 2.2, "200 K": 8.6, "298 K": 14.8, "600 K": 28.8, "1000 K": 40.6}, "isochoric_heat_capacity_J_per_K_mol_atoms": {"50 K": 1.0, "100 K": 5.3, "200 K": 13.2, "298 K": 17.4, "600 K": 22.2, "1000 K": 23.8}, "isochoric_specific_heat_at_298_K_J_per_g_K": 0.924, "mean_on_site_force_constant_N_per_m": {"Mg": 195, "B": 628, "O": 338, "F": 134}, "rms_displacement_along_one_axis_at_298_K_Å": {"Mg": 0.072, "B": 0.065, "O": 0.073, "F": 0.085}, "rms_displacement_along_one_axis_at_0_K_Å": {"Mg": 0.049, "B": 0.05, "O": 0.053, "F": 0.057}, "rms_displacement_by_axis_at_298_K_Å": {"Mg": {"c": 0.072, "perpendicular to c": 0.073}, "B": {"c": 0.07, "perpendicular to c": 0.063}, "O": {"c": 0.083, "perpendicular to c": 0.067}, "F": {"c": 0.082, "perpendicular to c": 0.086}}}, "ground_state": {"method": "r²SCAN", "program": "dft", "energy_above_hull_meV_per_atom": 0, "magnetic_order": "none"}, "notes_on_the_results": {"notes": ["The optical frequencies at Γ are without the shift of the longitudinal modes, which takes none above the highest.", "The zone's boundary is listed only where a wave doubles the cell. The softest mode there has 40% of its kinetic energy on Mg, 30% on F and 25% on O, and moves the atoms mostly perpendicular to c."]}, "run_times": {"this_property": ["r²SCAN single point (20 atoms, 96 k-points): 10 s on 4 vCPUs (AMD EPYC).", "r²SCAN single point, 75 runs: from 6 s (20 atoms, 96 k-points) to 45 s (80 atoms, 24 k-points) on 16 vCPUs (AMD EPYC), summing to 27 min.", "r²SCAN DFPT permittivity and Born charges with their ground state (20 atoms, 72 k-points, further k-points of its own for the field's response): 13 s on 16 vCPUs (AMD EPYC).", "phonopy, phonon spectrum and thermal properties from given force constants (20 atoms): 6 s on 4 vCPUs (AMD EPYC).", "phonopy, phonon density of states from given force constants (20 atoms): 4 s on 4 vCPUs (AMD EPYC).", "phonopy, phonon dispersion from given force constants (20 atoms): 2 s on 4 vCPUs (AMD EPYC).", "Together these used 7.2 vCPU-hours."]}}